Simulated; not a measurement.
{"formula": "Ba2AuIn3Al4", "space_group": "P-4m2", "property": "electric field gradients and quadrupole couplings", "method": {"name": "r²SCAN", "program": "dft", "known_error": "These runs use's own PAW data, which differ from the ground state's."}, "notes": ["The gradients are for atoms at rest. Vzz is the tensor's principal value of largest size. A coupling is the size of eQVzz/h, for the isotope's tabulated quadrupole moment Q (Stone, IAEA, INDC(NDS)-0833, 2021). A site's number counts its element's sites in the structure's order.", "Spin–orbit coupling is left out, which can move the gradients at and beside Au and In. In our tests it moved some heavy elements' by next to nothing, and Bi's in Bi₂Se₃ by over half."], "caution": "Some of these results are doubtful; see the notes after them.", "structure": {"cell": {"a": 4.702, "c": 11.552}, "sites": [["Ba", "2g", 0, 0.5, 0.2458], ["Au", "1a", 0, 0, 0], ["In", "1b", 0.5, 0.5, 0], ["In", "2g", 0, 0.5, 0.6366], ["Al", "1c", 0.5, 0.5, 0.5], ["Al", "1d", 0, 0, 0.5], ["Al", "2g", 0, 0.5, 0.8794]], "relaxed_in": "r²SCAN", "starting_structure": "a calculated one from the Alexandria database"}, "values": {"sites": {"Ba": {"Vzz_1e21_V_per_m2": -2.68, "asymmetry": 0.63, "isotope": "137Ba", "quadrupole_coupling_size_MHz": 15.3, "highest_NQR_line_MHz": 8.14}, "Au": {"Vzz_1e21_V_per_m2": -11.3, "asymmetry": 0.0, "Vzz_axis": "along c", "isotope": "197Au", "quadrupole_coupling_size_MHz": 150, "highest_NQR_line_MHz": 75.0}, "In1": {"Vzz_1e21_V_per_m2": -12.7, "asymmetry": 0.0, "isotope": "115In", "quadrupole_coupling_size_MHz": 237, "highest_NQR_line_MHz": 39.5}, "In2": {"Vzz_1e21_V_per_m2": -2.8, "asymmetry": 0.09, "isotope": "115In", "quadrupole_coupling_size_MHz": 52.3, "highest_NQR_line_MHz": 8.72}, "Al1": {"Vzz_1e21_V_per_m2": -1.91, "asymmetry": 0.0, "isotope": "27Al", "quadrupole_coupling_size_MHz": 6.78, "highest_NQR_line_MHz": 2.03}, "Al2": {"Vzz_1e21_V_per_m2": -1.89, "asymmetry": 0.0, "isotope": "27Al", "quadrupole_coupling_size_MHz": 6.69, "highest_NQR_line_MHz": 2.01}, "Al3": {"Vzz_1e21_V_per_m2": -0.41, "asymmetry": 0.92, "isotope": "27Al", "quadrupole_coupling_size_MHz": 1.44, "highest_NQR_line_MHz": 0.386}}}, "ground_state": {"method": "r²SCAN", "program": "dft", "energy_above_hull_meV_per_atom": 89, "magnetic_order": "none"}, "notes_on_the_results": {"notes": ["By Löwdin's projections in the DFT code, Au's d orbitals hold 9.62 electrons, and dxy + dx²−y² − (dxz + dyz)/2 − dz² is 0.00, with z along the axis of Vzz. These counts move charge from anions to cations, so they compare only between sites with like neighbours, and to about 0.03 electron. A positive imbalance makes Vzz more positive, but uneven p orbitals, which aren't counted, often outweigh it.", "The gradient at Au is less sure than the known error says. Those of linear gold(I) were 11 to 38% too small, and those of square-planar gold(III) up to 1.9 mm/s off, most of all where the measured one is near zero.", "At Ba, In1, In2, Al1, Al2 and Al3, a coarser mesh of k-points may change the gradient by up to a quarter, or by 0.04 × 10²¹ V/m² where it is small.", "Where the asymmetry is near 1, Vzz's sign and axis say little."]}, "run_times": {"this_property": ["r²SCAN single point with electric field gradients (10 atoms, 1,568 k-points): 1.8 min on 4 vCPUs (Intel Xeon).", "r²SCAN single point with electric field gradients on a coarser k-mesh as a check (10 atoms, 726 k-points): 43 s on 4 vCPUs (Intel Xeon).", "r²SCAN single point (10 atoms, 384 k-points): 29 s on 4 vCPUs (AMD EPYC).", "Together these used 12 vCPU-minutes."]}}